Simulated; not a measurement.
{"formula": "MgAg14Al", "space_group": "Amm2", "property": "Bader charges", "method": {"name": "r²SCAN, with Bader's analysis of the density", "program": "our DFT code", "known_error": "In our tests on over 100 crystals, our DFT code's and VASP's mean charges of an element differed by 0.01 e in the median, and by about 0.3 e at most, in perchlorates, where our DFT code's match a calculation with all the electrons."}, "notes": ["Sites are numbered by element in the order of the structure's list, and are given only where an element's atoms differ by 0.05 e or more.", "A Bader charge is not an oxidation state: in a salt it's usually smaller, and in an alloy it also counts how the atoms share the space.", "Our own script averages the atoms' charges, and gives any maximum of the density on a bond between two like atoms of a non-metal or metalloid to those atoms.", "Electrons between the atoms, as in an electride, count as an atom's unless the density has a maximum there."], "structure": {"cell": {"a": 9.445, "b": 5.897, "c": 9.892}, "sites": [["Mg", "2a", 0, 0, 0], ["Ag", "2b", 0.5, 0, 0.1548], ["Ag", "2b", 0.5, 0, 0.6543], ["Ag", "4c", 0.247, 0, 0.3267], ["Ag", "4c", 0.2526, 0, 0.8264], ["Ag", "4d", 0, 0.2485, 0.7501], ["Ag", "4e", 0.5, 0.2483, 0.4056], ["Ag", "8f", 0.2458, 0.2485, 0.5751], ["Al", "2a", 0, 0, 0.5014]], "relaxed_in": "r²SCAN", "starting_structure": "a calculated one from the Alexandria database"}, "values": {"mean_charges_e": {"Mg": 1.57, "Ag": -0.16, "Al": 0.65}, "charges_of_unlike_sites_e": {"Ag1": -0.02, "Ag2": -0.02, "Ag3": -0.06, "Ag4": -0.1, "Ag5": -0.44, "Ag6": -0.01, "Ag7": -0.24}, "mean_basin_volumes_Å3": {"Mg": 6.0, "Ag": 18.2, "Al": 14.5}}, "ground_state": {"method": "r²SCAN", "program": "our DFT code", "energy_above_hull_meV_per_atom": 24, "magnetic_order": "none"}, "run_times": {"this_property": ["Our DFT code, r²SCAN single point with Bader charges (16 atoms, 864 k-points): 83 s on 16 vCPUs (Intel Xeon)."]}}